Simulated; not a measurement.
{"formula": "La6Au5Ge", "space_group": "Immm", "property": "plasma frequency and Fermi velocity", "method": {"name": "r²SCAN", "program": "The DFT code and BoltzTraP2 26.3.1", "known_error": "In our tests on 28 metals, its plasma frequencies missed the measured ones by 13% in the median and were mostly too high, most of all in the magnets Fe and FeSn, at 1.7 and 2.6 times the measured."}, "notes": ["BoltzTraP2 interpolated the bands from 2002 irreducible k-points. The sums over the Fermi surface are at 300 K, without spin–orbit coupling. The plasma frequency is Drude's, unscreened. All electrons are taken to have one mean free path λ, which isn't calculated. Correlations that make electrons heavier are left out."], "structure": {"cell": {"a": 5.264, "b": 7.549, "c": 16.198}, "sites": [["La", "4g", 0, 0.2557, 0], ["La", "8l", 0, 0.2459, 0.3365], ["Au", "2b", 0, 0.5, 0.5], ["Au", "4i", 0, 0, 0.1672], ["Au", "4j", 0.5, 0, 0.3195], ["Ge", "2c", 0.5, 0.5, 0]], "relaxed_in": "r²SCAN", "starting_structure": "a calculated one from the Alexandria database"}, "values": {"plasma_frequency_eV": 2.93, "rms_fermi_velocity_1e5_m_per_s": 3.39, "resistivity_times_mean_free_path_1e-16_ohm_m2": 22.4, "lowest_plasma_frequency_eV": 2.85, "highest_plasma_frequency_eV": 3.05, "resistivity_times_mean_free_path_along_best_axis_1e-16_ohm_m2": 20.7, "resistivity_times_mean_free_path_along_worst_axis_1e-16_ohm_m2": 23.8}, "ground_state": {"method": "r²SCAN", "program": "dft", "energy_above_hull_meV_per_atom": 75, "magnetic_order": "none"}, "notes_on_the_results": {"notes": ["The plasma frequency is 3.05 eV along a, 2.89 along b and 2.85 along c, with a root mean square of 2.93. On their own k-mesh, these sums have 0.77 states per eV and atom at the Fermi level.", "The resistivity times λ is 20.7 × 10⁻¹⁶ Ω m² along a, 22.9 along c and 23.8 along b, with a harmonic mean of 22.4."]}, "run_times": {"this_property": ["r²SCAN single point with band energies, 10 runs (12 atoms, 144 k-points): from 12 s (bands at 48 k-points) to 2.2 min (bands at 1,001 k-points) on 16 vCPUs, summing to 9.4 min.", "BoltzTraP2, band interpolation and Boltzmann transport, 5 runs (12 atoms, 8 bands): from 4 s (48 irreducible k-points) to 26 s (2,002 irreducible k-points) on 4 vCPUs (AMD EPYC), summing to 45 s.", "Together these used 2.6 vCPU-hours."]}}